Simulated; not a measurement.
{"formula": "RbIO3", "space_group": "R3m", "property": "surface energy and band edges", "of": {"face": "(1 1 -2 3)", "terminations": ["O, with Rb at 0.60 Å beneath it as cut", "O, with I at 0.22 Å beneath it as cut"]}, "method": {"name": "r²SCAN on a slab", "program": "dft"}, "notes": ["The cut breaks 21.7 Rb–O (3.09 to 3.40 Å) bonds per nm², for the two new faces together.", "The slab's two sides differ, so its energy and stress are their means, and any pair of numbers is in the order of the terminations.", "The slab is bare and stoichiometric. A learned potential (PET-OMat) chose its cut.", "The values leave out spin–orbit coupling.", "The remaining notes are on the crystal's structure and ground state.", "The gap in r²SCAN is typically 20 to 30% too narrow, by our tests.", "With spin–orbit coupling a gap in r²SCAN is usually too narrow, so it needn't be nearer the real one than the gap without."], "caution": "Some of these results are doubtful; see the notes after them.", "values": {"mean_surface_energy_J_per_m2": null, "ionisation_energy_eV": null, "electron_affinity_eV": null}, "structure": {"cell": {"a": 6.404, "c": 7.915}, "sites": [["Rb", "3a", 0, 0, 0], ["I", "3a", 0, 0, 0.4878], ["O", "9b", 0.1445, 0.8555, 0.3796]], "relaxed_in": "r²SCAN", "starting_structure": "a calculated one from the Materials Project", "slab": {"atoms": 45, "thickness_A": 18.3, "surface_cell": {"a": 4.54, "b": 10.13, "gamma": 90.2}}}, "ground_state": {"method": "r²SCAN", "program": "dft", "energy_above_hull_meV_per_atom": 0, "magnetic_order": "none"}, "notes_on_the_results": {"notes": ["Those differ slightly, which adds to the error of any difference between the runs, and can by itself fail a check.", "As cut, the slab has an electric field inside, from a polar cut or from charge that passes between its sides, and it wasn't relaxed. Another termination of this face needn't have one. Such a field tilts a slab's levels, and makes its energy depend on its thickness. So its figures are unreliable, and none is given as a value."], "on_the_method": {"known_error": "None applies, since it gives no value."}}, "run_times": {"this_property": ["The learned potential PET-OMat, first guess at the structure, which DFT may not use (5 atoms): 12 s on 4 vCPUs (Intel Xeon).", "The learned potential PET-OMat, screening and relaxations of candidate slabs, 5 runs (at most 128 atoms): from 49 s (1 face) to 4.2 min (12 faces) on 16 vCPUs, summing to 9.9 min.", "r²SCAN relaxation in a fixed cell, 2 runs (12 k-points, cell with vacuum): 19 s (25 atoms, 5 steps) and 25 s (35 atoms, 6 steps) on 16 vCPUs (AMD EPYC).", "r²SCAN single point, 11 runs: from 6 s (5 atoms, 150 k-points) to 70 s (5 atoms, 2,304 k-points) on 4 vCPUs (AMD EPYC), summing to 4.8 min.", "r²SCAN single point, 5 runs (cell with vacuum): from 23 s (45 atoms, 10 k-points) to 2.4 min (45 atoms, 72 k-points) on 16 vCPUs (AMD EPYC), summing to 4.3 min.", "r²SCAN single point with band energies (35 atoms, 20 k-points, bands at 29 k-points, cell with vacuum): 51 s on 16 vCPUs (AMD EPYC).", "r²SCAN single point with band energies, 2 runs (5 atoms, bands at 1 k-point): 5 s (54 k-points) and 5 s (108 k-points) on 4 vCPUs (AMD EPYC).", "HSE06 single point, 2 runs: 5 s (5 atoms, 54 k-points) and 32 s (25 atoms, 6 k-points, cell with vacuum) on 16 vCPUs (AMD EPYC).", "r²SCAN single point, 2 runs (30 atoms, cell with vacuum): 32 s (25 k-points) and 75 s (144 k-points) on 16 vCPUs (AMD EPYC).", "Together these used 5.2 vCPU-hours.", "These runs were for 5 cuts of its faces together."]}}